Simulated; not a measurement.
{"step": "AlClI2* → AlClI* + I*", "face": "NiAl(100)", "about": "Part of a network of reactions for the thermal atomic layer deposition of NiAl on itself. The slab was cut from the crystal at rev-vdW-DF2's lattice (a = 2.881 Å), and is 8.6 Å thick, with its lowest 57% of atoms held and Al outermost. In rev-vdW-DF2 its surface energy is 26% above that of the lowest face that was tried, (110), at chemical potentials midway between those of the film's equilibria with its two neighbouring solids. In rev-vdW-DF2's tests of this slab with Cl, CO and an adatom, a finer k-mesh than the energies' moved an energy of adsorption by up to 0.02 eV (1.4%), a wider cell (where the site was the same) by 0.007 eV (0.4%), and more held layers by 0.03 eV (1.9%), where the percentages are of those energies' mean size.", "method": "Plane-wave PAW DFT in our DFT code. rev-vdW-DF2 made the structures and vibrations, from starts that learned potentials proposed, and r²SCAN+rVV10, optB88-vdW and RPBE are single points on those structures. optB88-vdW is close kin to rev-vdW-DF2, so their agreement shows little, and RPBE has no dispersion, so it binds large fragments too weakly. A star marks what is adsorbed. Each fragment is alone in its cell on a clean face, where a film that grows is crowded and rough. Energies are electronic, with no zero-point energy unless they say so. The slab is Al48Ni36, with its lowest 48 atoms held, in a cell of 1.00 nm² by 25 Å, with a dipole correction. Its k-mesh is 2×2 shifted for structures and 3×3 shifted for energies, which are extrapolated from a Gaussian smearing of 0.2 eV. Each energy had a search for lower electronic states. rev-vdW-DF2's also tested for a magnet, and the other methods have spin only where it found one. Wavenumbers are with the slab held still, so by the reduced mass the stretch of a bond to one of its atoms is too low, by up to about half where that atom is much the lighter. Reactants and products are each at their lowest found, and apart, from runs that aren't among those timed here. Free molecules and solids were relaxed in rev-vdW-DF2 too, in cells and meshes of their own, and each method has one cutoff for them and the slab. Atoms count as bonded within 1.22 times the sum of their covalent radii plus 0.1 Å, and hollows of different stacking aren't told apart.", "search": "The learned potential PET-MAD began 18 scans and 40 guesses with the bonds half made, and refined the lowest, which it also tried at 24 other places. Another learned potential climbed from 32 copies of the lowest tops. DFT tried 4 of the lowest paths, and a lower one may exist. Moves between sites and conformers are taken to be faster than the step. One calculator jumped between all these structures, which is the likely cause of any warning on its trajectory's energy.", "known_errors": ["Against 15 barriers of small molecules on Ru, Rh, Ir and NiAl, derived from measurements (three are those of functionals that match molecular beams, one of them RPBE), the mean absolute error was 0.41 eV (46% of the mean size) in rev-vdW-DF2, 0.50 (55%) in r²SCAN+rVV10, 0.35 (39%) in optB88-vdW and 0.16 (18%) in RPBE. On average rev-vdW-DF2 put the 7 from the gas 0.56 eV (77%) too low, the 5 splittings on the surface 0.29 eV (31%) too low and the 3 recombinations 0.28 eV (22%) too high. In rev-vdW-DF2, 29 differences between them of over 0.2 eV (0.87 on average) were 58% off, and 86% had the right sign. So rev-vdW-DF2 missed our pass mark (0.2 eV and 25%, with differences under 50% off and 85% right in sign). RPBE met it. Trends between faces are barely tested. No measured case had a halogen, a precursor or a large ligand, or was on Mo or a silicide.", "In all 26 whole reactions that were checked against tabulated enthalpies (of metal halides, carbonyls and RuO₄), all four methods put the way from the gaseous precursor to the film too far uphill, by a mean 1.6 to 1.9 eV a molecule (47% to 57% of the mean size). Their spread doesn't show this error, and how it's shared among the steps is unknown.", "A random 162 steps were searched again on PET-MAD alone, about three times as hard and from another seed. In rev-vdW-DF2 its top was over 0.1 eV lower (about 14% of a typical barrier) in 24, and that much higher in 11. Only 10 of the lower ones were converged saddles that lead to the products, and those were at most 0.5 eV lower.", "As a test of the program alone, VASP made r²SCAN+rVV10 single points on the same structures for 1099 steps of smaller fragments without spin. Its barriers differed from our DFT code's by a mean 0.004 eV (0.6% of their mean size), and by at most 0.03."], "outcome": "On the lowest proposed path DFT found no saddle, and its start relaxed straight to the products. The top is no stationary point: DFT relaxed it with its reacting coordinates held where PET-MAD's path was highest, and with springs on any other bond within the adsorbate that was about to part.", "top_above_the_reactants_eV": {"r²SCAN+rVV10": -0.06, "optB88-vdW": 0.01, "RPBE": -0.01}, "top_above_the_free_molecule_eV": {"rev-vdW-DF2": -3.09, "r²SCAN+rVV10": -3.26, "optB88-vdW": -3.1, "RPBE": -2.06, "range": "1.20 eV, 42% of their mean size (0.17 eV without RPBE)", "signs": "agree"}, "reaction_energy_eV": {"rev-vdW-DF2": -0.18, "r²SCAN+rVV10": -0.18, "optB88-vdW": -0.16, "RPBE": -0.24, "range": "0.08 eV, 42% of their mean size (0.02 eV without RPBE)", "signs": "agree"}, "rates": {"about": "By transition-state theory, at kT/h over the highest in free energy of the top and the two sides, with no tunnelling, diffusion or count of equivalent paths. Where two fragments meet, a constant is per site, and is to be multiplied by both coverages. The adsorbate's atoms vibrate harmonically on a rigid slab, with imaginary modes and those under 50 cm⁻¹ raised to that, which understates the entropy of what is loosely bound.", "°C": [200, 300, 400], "forward": {"rev-vdW-DF2_zero_point_change_to_the_top_eV": -0.01, "rev-vdW-DF2_prefactor_over_the_top_at_300_°C_per_s": "2.7e+12", "log10_rate_constant_per_s": {"rev-vdW-DF2": [12.9, 12.8, 12.8], "r²SCAN+rVV10": [13.0, 13.1, 13.0], "optB88-vdW": [12.5, 12.5, 12.5], "RPBE": [12.7, 12.7, 12.6], "range": [0.5, 0.6, 0.5], "range_without_RPBE": [0.5, 0.6, 0.5]}}, "backward": {"rev-vdW-DF2_zero_point_change_to_the_top_eV": 0.0, "rev-vdW-DF2_prefactor_over_the_top_at_300_°C_per_s": "1.4e+12", "log10_rate_constant_per_s": {"rev-vdW-DF2": [10.6, 10.9, 11.1], "r²SCAN+rVV10": [10.8, 11.2, 11.3], "optB88-vdW": [10.5, 10.8, 11.0], "RPBE": [9.7, 10.2, 10.5], "range": [1.1, 1.0, 0.8], "range_without_RPBE": [0.3, 0.4, 0.3]}}, "from_the_gas": {"about": "Of an ideal gas that is trapped at every collision, and then either leaves or takes this step, on 15 sites a nm².", "collisions_per_site_and_s_at_10_Pa": [4500.0, 4100.0, 3800.0], "log10_chance_per_collision": {"rev-vdW-DF2": [0.0, 0.0, 0.0], "r²SCAN+rVV10": [0.0, 0.0, 0.0], "optB88-vdW": [0.0, 0.0, 0.0], "RPBE": [0.0, 0.0, 0.0], "range": [0.0, 0.0, 0.0], "range_without_RPBE": [0.0, 0.0, 0.0]}}}, "in_rev-vdW-DF2": {"apart": {"AlClI2*": "Al to 1 Al; I to 1 Al (×2)", "AlClI*": "Al to 2 Al; I to 1 Al", "I*": "I to 2 Al"}, "along_the_path": {"top": {"eV_against_the_top_on_the_structures_mesh": 0.0, "parting_Al1–I4_Å": 3.83, "bonded": "Al to 2 Al; I to 1 Al; I to 2 Al"}, "after": {"eV_against_the_top_on_the_structures_mesh": -0.13, "parting_Al1–I4_Å": 4.54, "bonded": "Al to 2 Al; I to 1 Al; I to 2 Al"}}, "at_the_top": {"bonds_to_the_slab_Å": {"Al1–Al(s)": [2.62, 2.68], "I3–Al(s)": [2.71], "I4–Al(s)": [2.77, 2.79]}, "own_bonds_Å": {"Al1–Cl2": 2.14, "Al1–I3": 2.77}, "bader_charge_e": -1.45, "bader_charges_e": {"Al1": 0.8, "Cl2": -0.82, "I3": -0.73, "I4": -0.7}, "work_function_eV": {"clean": 4.22, "with_it": 4.83}, "largest_move_of_a_slab_atom_Å": 0.16, "wavenumbers_cm-1": "27 37 41 43 48 81 99 109 115 136 230 485", "structure_Å": "Al1 0.00 0.00 2.16; Cl2 0.01 0.83 4.13; I3 1.10 -2.49 2.68; I4 -3.24 2.03 2.39; Al(s) 0.18 1.47 -0.01; Al(s) -1.47 -0.83 0.08; Al(s) 0.90 -2.47 -0.02; Al(s) -3.88 0.79 0.00; Al(s) -2.29 3.11 0.00"}}, "notes": ["No barrier was sought between the gas and its adsorbed state.", "In rev-vdW-DF2, r²SCAN+rVV10 the top lies below the reactants or the products, so the barrier is only the rise to the higher of those."], "run_times": ["a search for a fragment's poses with the learned potential PET-MAD (88 atoms): 599 s on 16 vCPUs (Intel Xeon).", "a search for a step's saddles with the learned potential PET-MAD (88 atoms): 727 s on 16 vCPUs (AMD EPYC).", "rev-vdW-DF2 search for a saddle and its ends in our DFT code, with the learned potential PET-MAD choosing the steps, 2 runs (88 atoms): 335 to 1,205 s each on 16 vCPUs (AMD EPYC, Intel Xeon).", "rev-vdW-DF2 relaxation of a slab in our DFT code (84 atoms): 53 s on 16 vCPUs (Intel Xeon).", "rev-vdW-DF2 single point on a slab in our DFT code, with a search for lower electronic states, 3 runs (84 to 88 atoms): 25 to 762 s each on 16 vCPUs (AMD EPYC, Intel Xeon).", "r²SCAN+rVV10 single point on a slab in our DFT code, with a search for lower electronic states, 2 runs (84 to 88 atoms): 214 to 320 s each on 16 vCPUs (Intel Xeon).", "optB88-vdW single point on a slab in our DFT code, with a search for lower electronic states, 2 runs (84 to 88 atoms): 37 to 67 s each on 16 vCPUs (AMD EPYC, Intel Xeon).", "RPBE single point on a slab in our DFT code, with a search for lower electronic states, 2 runs (84 to 88 atoms): 44 to 58 s each on 16 vCPUs (Intel Xeon).", "searches for saddles and their ends with a learned potential, and not DFT (88 atoms): 9 s on one shared H100.", "rev-vdW-DF2 force constants of an adsorbate by finite differences in our DFT code (88 atoms): 420 s on 16 vCPUs (AMD EPYC)."]}